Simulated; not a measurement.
{"formula": "BaRhO3", "space_group": "P6_3/mmc", "property": "relaxed structure and formation energy", "method": {"name": "r²SCAN", "program": "dft", "known_error": "On oxides and halides in our tests, it missed measured formation enthalpies by 0.07 eV per atom and volumes by 1% on average. Its competing phases and elements may have used any of our builds. Put on one zero, their energies agreed within 0.13 meV per atom in nine of ten, but about one magnetic run in fifty ended in another state."}, "notes": ["The hull is built from a list of measured and predicted phases of these elements, in the same method. Most of those were relaxed by a learned potential and then loosely by DFT, which in a few left the potential's cell as it was.", "In our tests the cohesive energies of 22 transition metals missed by 0.4 eV per atom on average, and a compound carries its elements' errors in proportion.", "The states at the Fermi level are averaged over about 0.1 eV.", "A label such as Ba1 counts that element's sites, in the structure's order.", "The formation energy is relative to bcc Ba, fcc Rh and O₂ molecules.", "A real form can lie above another if it is made at high pressure or temperature. DFT can also misrank two forms, as r²SCAN puts rutile above anatase, and hcp Co above bcc.", "Without a U, r²SCAN can turn an insulating oxide or halide with moments into a metal.", "The calculation leaves out spin–orbit coupling, which is strong on Rh, and can change or remove the moments, and with them the order and any gap.", "r²SCAN can give a metal moments that are too large, or that the real one lacks, and can choose the wrong order."], "caution": "Some of these results are doubtful; see the notes after them.", "structure": {"cell": {"a": 5.747, "c": 9.636}, "sites": [["Ba", "2a", 0, 0, 0], ["Ba", "2c", "1/3", "2/3", 0.25], ["Rh", "4f", "1/3", "2/3", 0.6138], ["O", "6g", 0.5, 0, 0], ["O", "6h", 0.8177, 0.6354, 0.25]], "relaxed_in": "r²SCAN", "before_relaxation": {"source": "a measured one from the Crystallography Open Database", "space_group": "P6_3/mmc", "cell": {"a": 5.744, "c": 9.642}, "sites": [["Ba", "2a", 0, 0, 0], ["Ba", "2c", "1/3", "2/3", 0.25], ["Rh", "4f", "1/3", "2/3", 0.6137], ["O", "6g", 0.5, 0, 0], ["O", "6h", 0.8201, 0.6402, 0.25]]}}, "values": {"formation_energy_eV_per_atom": -1.849, "energy_above_hull_meV_per_atom": 15, "cohesive_energy_eV_per_atom": 5.05, "band_gap_eV": 0.0, "states_at_fermi_level_per_eV_per_atom": 0.49, "unenhanced_sommerfeld_coefficient_mJ_per_K2_per_mol_of_atoms": 1.15, "density_g_per_cm3": 6.95, "volume_Å3_per_atom": 13.78, "magnetic_order": "ferromagnetic", "kind_of_order_is_decided_in_this_method": true, "net_moment_μB_per_formula_unit": 1.0, "dimensions_of_bonding": 3, "is_polar": false, "nearest_neighbours_Å": {"Rh–O": 1.99, "Ba–O": 2.87}, "neighbours": {"Ba1": "12 O (6 at 2.87 and 6 at 3.02 Å) [BaO₁₂ cuboctahedron]", "Ba2": "12 O (6 at 2.88 and 6 at 2.92 Å) [BaO₁₂ anticuboctahedron]", "Rh": "6 O (3 at 1.99 and 3 at 2.00 Å) [RhO₆ octahedron, angles 81 to 93°]", "O1": "2 Rh at 1.99 Å (180° apart) and 4 Ba (2 at 2.87 and 2 at 2.92 Å)", "O2": "2 Rh at 2.00 Å (82° apart) and 4 Ba (2 at 2.88 and 2 at 3.02 Å)"}, "shortest_distances_of_other_pairs_Å": {"Rh–Rh": 2.62, "Ba–Rh": 3.49}, "lowest_mixture_of_other_formulas": [{"formula": "Ba6Rh5O16", "space_group": "Cmce", "share_of_atoms": 0.9, "formation_energy_eV_per_atom": -1.955, "structure_is_by_analogy": true}, {"formula": "RhO2", "space_group": "P4_2/mnm", "share_of_atoms": 0.1, "formation_energy_eV_per_atom": -0.956, "structure_is_from": "the Materials Project"}], "energy_above_that_mixture_meV_per_atom": 6}, "measured": ["Measured at an unlisted temperature: a = 5.744 Å and c = 9.642 Å (Chamberland and Anderson, Journal of Solid State Chemistry 39, 114, 1981; COD 1527219). The relaxed volume is the same. In the measured cell, the relaxed fractional coordinates put every atom within 0.03 Å of its measured place.", "Measurements find no magnetic order, from its Pauli paramagnetism (Injac et al., Acta Crystallographica Section A, 2021).", "Measured: volume 13.78 Å³/atom (diffraction)."], "notes_on_the_results": {"notes": ["A learned potential took the relaxation's first steps, and DFT finished it. Its relaxation looked for no distortion of lower symmetry, except any that an order of spins or orbitals brings. A separate calculation of its harmonic phonons, in the same method, gave an imaginary mode. That may mean that the crystal would distort at 0 K, but in a metal or a magnet it can also be only an error of that calculation. These values are for the structure as given.", "Through its 12 O, Ba1 shares faces with 8 Ba and 6 Rh, and corners with 6 Ba and 6 Rh. Through its 12 O, Ba2 shares faces with 6 Ba and 8 Rh, and corners with 12 Ba. Through its 6 O, Rh shares faces with 7 Ba and 1 Rh, and corners with 3 Ba and 3 Rh (Rh–O–Rh 180°).", "The crystal lies 15 meV per atom above another structure of this formula, one from our own calculations in space group Pnma. That structure has a formation energy of −1.864 eV per atom and 14.5 Å³ per atom, and is listed with 20 atoms in its primitive cell. On its own mesh of k-points, that structure's gap is zero in r²SCAN (a full calculation may find another magnetic order, and a gap that differs by about 1 eV).", "The relaxed crystal is itself among the listed phases, one from the Materials Project, and the Materials Project or the COD lists a sample in its space group.", "The Rh ions lie on a symmetry axis and, by a rough count from the net moment, may have their d level partly filled. Uniform strains that split it led to no clearly lower state, but no run started from a Jahn–Teller distortion that alternates from ion to ion. So r²SCAN could have missed a gap that needs such a distortion, or an order of the orbitals or charges."]}, "run_times": {"relaxation_and_ground_state": ["r²SCAN single point, 6 runs (20 atoms): from 10 s to 22 s (both of those: 75 k-points, spin-polarised, light settings) on 4 vCPUs (AMD EPYC), summing to 1.7 min.", "r²SCAN single point, 9 runs (spin-polarised): from 10 s (20 atoms, 144 k-points, light settings) to 62 s (40 atoms, 250 k-points) on 16 vCPUs (AMD EPYC), summing to 3.6 min.", "r²SCAN relaxation, 3 runs (spin-polarised): from 15 s (20 atoms, 196 k-points, 4 steps) to 35 s (40 atoms, 72 k-points, 5 steps) on 16 vCPUs (AMD EPYC), summing to 66 s.", "r²SCAN single point, 4 runs (20 atoms, spin-polarised, light settings): from 74 s (75 k-points) to 2.8 min (144 k-points) on 4 vCPUs (AMD EPYC), summing to 6.7 min.", "r²SCAN single point with band energies, 2 runs (20 atoms, 500 k-points, spin-polarised): 15 s (bands at 6 k-points) and 27 s (bands at 90 k-points) on 16 vCPUs (AMD EPYC).", "Together these used 2.0 vCPU-hours."]}}